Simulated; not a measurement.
{"formula": "HoRh2", "space_group": "Fd-3m", "property": "relaxed structure and ground state", "method": {"name": "revPBE+D3", "program": "our DFT code", "in_general": "The crystal is relaxed with density functional theory in our DFT code, a plane-wave PAW code, using revPBE+D3, with spin. That is revPBE, a GGA functional, with the D3(BJ) correction for dispersion forces. DFT starts from a learned potential's guess (PET-MAD or PET-OMat) where that lies near the starting structure, and from the starting structure too where the guess goes far. A few collinear magnetic orders are tried wherever a moment survives, and the relaxation keeps the starting symmetry unless such an order lowers it. All this is at 0 K, for perfectly ordered crystals, without zero-point energy, spin–orbit coupling or a Hubbard U.", "caveats": ["Holding 4f in the core can leave false steps in formation energy against La and Lu, which keep it in the valence. We haven't measured them in revPBE+D3. A frozen 4f shell overstates the lanthanides' contraction. In our r²SCAN tests against measured cells, insulators' volumes were typically 2% too large with Pr or Nd and 1 to 2% too small with Dy to Tm, against 0.5% too large with Y, La or Lu.", "Our PAW files hold the 4f electrons of Ho in the core, as those of a trivalent ion, so its 4f moments and levels are left out unless a method treats that shell by name."]}, "notes": ["Ho is calculated as trivalent, with its 4f electrons held in the core, so their moment and levels are left out. Its PAW file is pslibrary's, regenerated by Quantum ESPRESSO 7.5's atomic code with an added f projector that was set by agreement with VASP.", "Holding 4f in the core can leave false steps in formation energy against La and Lu, which keep it in the valence. We haven't measured them in revPBE+D3. A frozen 4f shell overstates the lanthanides' contraction. In our r²SCAN tests against measured cells, insulators' volumes were typically 2% too large with Pr or Nd and 1 to 2% too small with Dy to Tm, against 0.5% too large with Y, La or Lu."], "structure": {"origin_choice": 2, "cell": {"a": 7.413}, "sites": [["Ho", "8a", 0.125, 0.125, 0.125], ["Rh", "16d", 0.5, 0.5, 0.5]], "relaxed_in": "revPBE+D3", "starting_structure": "a measured one from the Crystallography Open Database", "before_relaxation": {"space_group": "Fd-3m", "origin_choice": 2, "cell": {"a": 7.425}, "sites": [["Ho", "8a", 0.125, 0.125, 0.125], ["Rh", "16d", 0.5, 0.5, 0.5]]}}, "values": {"volume_Å3_per_atom": 16.97, "density_g_per_cm3": 12.09, "formation_energy_eV_per_atom": -0.724, "band_gap_eV": 0.0, "magnetic_order_without_4f_moments": "none"}, "measured": ["Measured at an unlisted temperature: a = 7.425 Å (Loebich and Raub, Journal of the Less-Common Metals 46, 1, 1976; COD 1522391). The relaxed volume is 0.5% smaller."], "notes_on_the_results": {"notes": ["Relaxed HoRh₂: space group Fd-3m, 6 atoms in the primitive cell, 16.97 Å³ per atom, 12.09 g/cm³", "Neighbours: Ho has 12 Rh at 3.07 Å and 4 Ho at 3.21 Å. Rh has 6 Rh at 2.62 Å and 6 Ho at 3.07 Å [icosahedron].", "Formation energy: −0.724 eV per atom, from hcp Ho (space group P6_3/mmc) and fcc Rh (space group Fm-3m).", "Magnetism: no moments. No lower state came from starting with parallel spins. Ho's 4f moment is left out, since its 4f electrons are held in the core.", "Band gap (revPBE+D3): none, so it is a metal. The density of states at the Fermi level, averaged over about 0.1 eV, is 0.49 per eV per atom."]}, "run_times": {"this_calculation": ["Our DFT code, revPBE+D3 single point, 5 runs (6 atoms): from 3 s (7×7×7 k-mesh, light settings) to 7 s (7×7×7 k-mesh, spin-polarised, light settings) on 4 vCPUs (Intel Xeon), summing to 26 s.", "Our DFT code, revPBE+D3 relaxation (6 atoms, 7×7×7 k-mesh, 5 steps): 16 s on 4 vCPUs (Intel Xeon).", "Our DFT code, revPBE+D3 single point with band energies (6 atoms, 432 k-points, bands at 83 k-points): 7 s on 4 vCPUs (Intel Xeon).", "s-dftd3, D3 dispersion energies at several volumes (6 atoms): 1 s on 4 vCPUs (Intel Xeon).", "Together these used 3.3 vCPU-minutes."]}}